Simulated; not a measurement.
{"formula": "Rb2CuVBr6", "space_group": "P-3m1", "property": "Bader charges", "method": {"name": "r²SCAN+U+rVV10 (U = 1 eV on V), with Bader's analysis of the density", "program": "our DFT code", "known_error": "In our tests on over 100 crystals, our DFT code's and VASP's mean charges of an element differed by 0.01 e in the median, and by about 0.3 e at most, in perchlorates, where our DFT code's match a calculation with all the electrons."}, "notes": ["A Bader charge is not an oxidation state: in a salt it's usually smaller, and in an alloy it also counts how the atoms share the space.", "Our own script averages the atoms' charges, and gives any maximum of the density on a bond between two like atoms of a non-metal or metalloid to those atoms.", "Electrons between the atoms, as in an electride, count as an atom's unless the density has a maximum there.", "The remaining notes are on the crystal's structure and ground state.", "r²SCAN binds monovalent Cu in halides too weakly against divalent Cu and the metal, by 0.3 to 0.5 eV for each Cu atom in our tests against measurement. So it makes the real CuCl, CuBr and CuI unstable, and halides with less Cu too stable.", "r²SCAN+U+rVV10 can choose the wrong magnetic order, or give one to a crystal that really has none."], "caution": "The crystal's structure or ground state is in some doubt; see the notes after the results.", "structure": {"cell": {"a": 7.356, "c": 6.083}, "sites": [["Rb", "2d", "1/3", "2/3", 0.2493], ["Cu", "1a", 0, 0, 0], ["V", "1b", 0, 0, 0.5], ["Br", "6i", 0.1653, 0.8347, 0.7404]], "relaxed_in": "r²SCAN+U+rVV10 (U = 1 eV on V)", "starting_structure": "a calculated one, made by putting other elements into a structure from the Materials Project or the Crystallography Open Database and relaxing it with the learned potential PET-OMat"}, "values": {"mean_charges_e": {"Rb": 0.87, "Cu": 0.62, "V": 1.6, "Br": -0.66}, "mean_basin_volumes_Å3": {"Rb": 28.5, "Cu": 12.2, "V": 10.2, "Br": 34.3}}, "ground_state": {"method": "r²SCAN+U+rVV10", "program": "our DFT code", "energy_above_hull_meV_per_atom": 7, "magnetic_order": "ferromagnetic", "kind_of_order_is_decided_in_this_method": false}, "notes_on_the_results": {"notes": ["The remaining notes are on the crystal's structure and ground state.", "The magnetic order is undecided, since the lowest states are too close to rank with confidence.", "The V ions lie on a symmetry axis and, by a rough count from the net moment, may have their d level partly filled. Uniform strains that split it led to no clearly lower state, but no run started from a Jahn–Teller distortion that alternates from ion to ion. So r²SCAN+U+rVV10 could have missed a gap that needs such a distortion, or an order of the orbitals or charges.", "The crystal comes out as a metal with its U, which suits insulators: a U favours moments, and an order of charges or orbitals that would open a gap can be missed."]}, "run_times": {"this_property": ["Our DFT code, r²SCAN+U+rVV10 single point with Bader charges (10 atoms, 384 k-points, spin-polarised): 48 s on 16 vCPUs (Intel Xeon)."]}}